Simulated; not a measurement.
{"formula": "Ca5Ta4O15", "space_group": "P-3m1", "property": "orbital make-up of the electronic states", "method": {"name": "r²SCAN, with Löwdin's projections of the states", "program": "our DFT code", "known_error": "In our tests on 61 crystals, our DFT code and VASP agreed within 0.05 eV on a centre and 1 point on a share nine times in ten, but another choice of orbitals often changes a share by 10 to 60% of itself, and typically moves a centre by 0.1 eV, or by 0.3 for an early metal's d and 0.7 for a metal's p."}, "notes": ["Our DFT code projects the states on free atoms' orbitals, made orthogonal by Löwdin's method, and our own script averages over energy, so counts and shares are approximate.", "A shell's centre is the mean energy of the middle 80% of its filled states, over all its element's atoms, and its marks are the means around their 10% and 90% points. Its count includes its share of the bonds, so a formally empty shell has one too.", "What a shell has below the lowest energy that is counted, as in the 2s bands of N, O and F, is left out, so its count can be short.", "Energies are from the valence-band top, and states are counted down to −12 eV. A shell may have gaps between its marks, so its centre is a mean and needn't be a level. Weight in a distant band can pull a mark far out, and the centre too.", "The shares of the highest filled and the lowest empty state are means over any states that are degenerate with them. Those within 0.3 eV can differ, since a flatter band nearby can outweigh that state.", "The rest of the states lies in shells that aren't named, such as most elements' outer s, or in no orbital, as between the atoms. Most metals' empty p shells aren't projected on, so their neighbours' counts and shares take in part of that weight.", "The empty d shell of Ca is projected on for the shares, and not for the counts.", "The d shell of Ca is wide enough to take in part of the neighbours' states, so its weight in the filled states can be too high.", "These states are calculated without spin–orbit coupling, which would split Ta 5d.", "The remaining notes are on the crystal's structure and ground state.", "In a wide-gap oxide of Ti, V, Nb, Ta, Mo or W, the gap in r²SCAN is typically 0 to 15% below the measured edge of absorption, by our tests.", "With spin–orbit coupling a gap in r²SCAN is usually too narrow, so it needn't be nearer the real one than the gap without."], "structure": {"cell": {"a": 5.575, "c": 11.34}, "sites": [["Ca", "1a", 0, 0, 0], ["Ca", "2d", "1/3", "2/3", 0.2385], ["Ca", "2d", "1/3", "2/3", 0.5463], ["Ta", "2c", 0, 0, 0.319], ["Ta", "2d", "1/3", "2/3", 0.8951], ["O", "3e", 0.5, 0, 0], ["O", "6i", 0.1625, 0.8375, 0.8058], ["O", "6i", 0.1723, 0.8277, 0.3941]], "relaxed_in": "r²SCAN", "starting_structure": "a calculated one from the Materials Project"}, "values": {"filled_shells": {"Ta 5d": {"electrons_per_atom": 2.4, "centre_eV": -3.85, "lower_mark_eV": -5.2, "upper_mark_eV": -2.0}, "O 2p": {"electrons_per_atom": 5.1, "centre_eV": -2.33, "lower_mark_eV": -4.6, "upper_mark_eV": -0.7}}, "shares_within_0.3_eV_of_the_valence_band_top_percent": {"O 2p": 98, "Ca 3d": 1, "the rest": 1}, "shares_within_0.3_eV_of_the_conduction_band_bottom_percent": {"Ta 5d": 77, "O 2p": 14, "Ca 3d": 6, "the rest": 3}, "shares_of_the_highest_filled_state_percent": {"O 2p": 99, "the rest": 1}, "shares_of_the_lowest_empty_state_percent": {"Ta 5d": 79, "O 2p": 9, "Ca 3d": 6, "the rest": 7}}, "ground_state": {"method": "r²SCAN", "program": "our DFT code", "energy_above_hull_meV_per_atom": 90, "magnetic_order": "none"}, "notes_on_the_results": {"notes": ["The remaining notes are on the crystal's structure and ground state.", "Another structure of this formula, one built by analogy with a form of Sr₅Ta₄O₁₅, in space group P-3c1, lies 88 meV per atom below the crystal."]}, "run_times": {"this_property": ["Our DFT code, r²SCAN single point with density of states, 2 runs (24 atoms, 75 k-points, 720-point k-mesh for the density of states): 23 to 24 s each on 16 vCPUs (AMD EPYC).", "Of these, the runs added for the analysis of the shells (methods run: r²SCAN) used 6.4 vCPU-minutes.", "Of these, the runs added for the analysis of the band edges (methods run: r²SCAN) used 6.1 vCPU-minutes.", "A calculation may also rest on runs that weren't added for it."]}}